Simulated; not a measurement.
{"formula": "Rb2PtCl6", "space_group": "Fm-3m", "property": "refractive index and optical absorption", "method": {"name": "r²SCAN+rVV10 by independent particles, moved to HSE06's gap, without excitons, local fields, phonons or spin–orbit coupling", "program": "dft", "known_error": "In our tests on 54 crystals with direct gaps over 1.2 eV, it missed the refractive index measured below the gap by 3% on average, while Abbe numbers were about a quarter too high, and absorption near the edge was often only half the measured."}, "notes": ["If p, d or f levels of Pt form a band edge, spin–orbit coupling mixes them, which can brighten a weak or forbidden transition, though not one that parity forbids.", "If this gap lies between the filled and the empty d levels of Pt, excitations within that shell can absorb light far below it.", "The onsets share the error of HSE06's gap. We have no test on such crystals, and in our tests on nine compounds of Pd, Pt or Ir without moments, none an oxide, fluoride or chloride, HSE06 missed the measured gap by 0.3 eV on average, either way.", "The remaining notes are on the crystal's structure and ground state.", "In our tests on compounds of Rh, Ir, Pd, Pt or Au with oxygen or a halogen, the gap in r²SCAN+rVV10 was typically 30 to 50% narrower than HSE06's, which may itself be too wide.", "With spin–orbit coupling a gap in r²SCAN+rVV10 is usually too narrow, so it needn't be nearer the real one than the gap without."], "caution": "Some of these results are doubtful; see the notes after them.", "values": {"refractive_index_at_long_wavelengths": 1.91, "electronic_permittivity": 3.65, "refractive_index_at_589_nm": 1.98, "abbe_number": 18, "onset_of_direct_absorption_at_1_per_μm_eV": 3.64, "onset_above_band_gap_eV": 0.48, "onset_of_direct_absorption_at_10_per_μm_eV": 4.06, "direct_absorption_at_589_nm_per_μm": 0, "efficiency_of_an_ideal_solar_cell_0.5_μm_thick_by_direct_absorption_percent": 1.0}, "structure": {"cell": {"a": 9.824}, "sites": [["Rb", "8c", 0.25, 0.25, 0.25], ["Pt", "4a", 0, 0, 0], ["Cl", "24e", 0.2374, 0, 0]], "relaxed_in": "r²SCAN+rVV10", "starting_structure": "a measured one from the Crystallography Open Database"}, "measured": ["The measured refractive index is 1.817, on a powder (Swanson et al., NBS Circular 539, 1955).", "An index that is measured with visible or near-infrared light lies above its long-wavelength limit, and the more so the nearer the light is to the gap."], "ground_state": {"method": "r²SCAN+rVV10", "program": "dft", "energy_above_hull_meV_per_atom": 0, "magnetic_order": "none"}, "notes_on_the_results": {"notes": ["Every transition is moved up by 1.13 eV, which makes the least direct gap 3.16 eV, as in HSE06. That is also its band gap.", "The transition across r²SCAN+rVV10's least direct gap, at X, is forbidden or nearly so: its Kane energy 2|p|²/m is under 0.01 eV. The first transition at that point whose mean Kane energy is 1 eV or more lies 0.84 eV higher.", "Direct absorption that is under 1 per μm, but can still matter in a thick piece, begins at the least direct gap of 3.16 eV.", "Up to 10 eV, the mean ε₂, smoothed, has peaks of 4.3 at 4.8 eV and 5.1 at 6.3 eV.", "Sunlight (AM1.5G) offers 1.2 mA/cm² above the band gap of 3.16 eV, of which a film 500 nm thick on a mirror, with no reflection at its front, absorbs 0.4. With only the radiative loss of a perfect absorber with that gap, a film's efficiency would be 1.0%.", "Spin–orbit coupling, which is left out, narrows the least direct gap by 0.13 eV, and may move the onsets by as much."]}, "run_times": {"this_property": ["HSE06 single point (9 atoms, 4×4×4 k-mesh): 10 s on 16 vCPUs (AMD EPYC).", "r²SCAN+rVV10 single point with independent-particle optics, 2 runs (9 atoms, 4×4×4 k-mesh): 11 s (1 k-point for the optics, 22 empty bands) and 40 s (49 empty bands) on 4 vCPUs (AMD EPYC).", "Together these used 6.1 vCPU-minutes."]}}